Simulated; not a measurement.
{"formula": "La2Al2Sn", "space_group": "Cmcm", "property": "orbital make-up of the electronic states", "method": {"name": "r²SCAN, with Löwdin's projections of the states", "program": "our DFT code", "known_error": "In our tests on 61 crystals, our DFT code and VASP agreed within 0.05 eV on a centre and 1 point on a share nine times in ten, but another choice of orbitals often changes a share by 10 to 60% of itself, and typically moves a centre by 0.1 eV, or by 0.3 for an early metal's d and 0.7 for a metal's p."}, "notes": ["Our DFT code projects the states on free atoms' orbitals, made orthogonal by Löwdin's method, and our own script averages over energy, so counts and shares are approximate.", "A shell's centre is the mean energy of the middle 80% of its filled states, over all its element's atoms, and its marks are the means around their 10% and 90% points. Its count includes its share of the bonds, so a formally empty shell has one too.", "Energies are from the Fermi level, and states are counted down to −12 eV, or −17 for La 5d, Al 3p, Sn 5s and Sn 5p. A shell may have gaps between its marks, so its centre is a mean and needn't be a level. Weight in a distant band can pull a mark far out, and the centre too.", "Densities of states are of both spins, and are converged to about 5%, except beside narrow peaks and in dips. Those at the Fermi level are averaged over about 0.1 eV, so beside a steep edge they take in its tail.", "The rest of the states lies in shells that aren't named, such as most elements' outer s, or in no orbital, as between the atoms. Most metals' empty p shells aren't projected on, so their neighbours' counts and shares take in part of that weight.", "The d shell of La is wide enough to take in part of the neighbours' states, so its weight in the filled states and at the Fermi level can be too high.", "The f shell of La is empty in the free atom, so its count is mixed in from other states, and its weight in the filled states and at the Fermi level depends much on the projection.", "These states are calculated without spin–orbit coupling, which would split Sn 5p.", "The remaining notes are on the crystal's structure and ground state.", "r²SCAN can give a metal moments that are too large, or that the real one lacks, and can choose the wrong order."], "caution": "The crystal's structure or ground state is in some doubt; see the notes after the results.", "values": {"filled_shells": {"La 5d": {"electrons_per_atom": 2.1, "centre_eV": -1.52, "lower_mark_eV": -5.4, "upper_mark_eV": -0.2}, "La 4f": {"electrons_per_atom": 0.1, "centre_eV": -1.35, "lower_mark_eV": -4.1, "upper_mark_eV": -0.2}, "Al 3p": {"electrons_per_atom": 2.2, "centre_eV": -2.09, "lower_mark_eV": -6.1, "upper_mark_eV": -0.4}, "Sn 5s": {"electrons_per_atom": 1.3, "centre_eV": -7.5, "lower_mark_eV": -8.4, "upper_mark_eV": -4.3}, "Sn 5p": {"electrons_per_atom": 2.9, "centre_eV": -2.08, "lower_mark_eV": -4.4, "upper_mark_eV": -0.9}}, "states_at_the_fermi_level_per_eV_per_atom": 0.43, "mean_states_per_eV_per_atom_in_ranges_from_the_fermi_level": {"−1.5 to 0 eV": 0.75, "−0.3 to 0 eV": 0.59, "0 to 0.3 eV": 0.4, "0 to 1.5 eV": 0.57}, "shares_at_the_fermi_level_percent": {"La 5d": 64, "Al 3p": 23, "Sn 5p": 5, "La 4f": 4, "the rest": 4}, "states_at_the_fermi_level_per_eV_per_atom_of_its_element": {"La 5d": 0.69, "La 4f": 0.048, "Al 3p": 0.24, "Sn 5s": 0.005, "Sn 5p": 0.11}}, "structure": {"cell": {"a": 4.445, "b": 27.648, "c": 4.58}, "sites": [["La", "4c", 0, 0.07, 0.25], ["La", "4c", 0, 0.7037, 0.25], ["Al", "4c", 0, 0.3859, 0.25], ["Al", "4c", 0, 0.4778, 0.25], ["Sn", "4c", 0, 0.8283, 0.25]], "relaxed_in": "r²SCAN", "starting_structure": "a calculated one, made by putting other elements into a structure from the Materials Project or the Crystallography Open Database and relaxing it with the learned potential PET-OMat"}, "ground_state": {"method": "r²SCAN", "program": "our DFT code", "energy_above_hull_meV_per_atom": 3, "magnetic_order": "antiferromagnetic", "kind_of_order_is_decided_in_this_method": false}, "notes_on_the_results": {"notes": ["Within 1.5 eV of the Fermi level the density of states, per eV and atom and averaged over about 0.1 eV, is highest (1.25) at the upper end of that range. Within 1.5 eV of the Fermi level it is lowest (0.34) at +0.90 eV.", "The remaining notes are on the crystal's structure and ground state.", "The magnetic order is undecided, since the lowest states are too close to rank with confidence."]}, "run_times": {"this_property": ["Our DFT code, r²SCAN single point with density of states (20 atoms, 192 k-points, 630-point k-mesh for the density of states, spin-polarised): 6.4 min on 16 vCPUs (AMD EPYC)."]}}